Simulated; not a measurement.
{"formula": "K2CuF4", "space_group": "Cmce", "property": "band gap", "method": {"name": "HSE06, without phonons or spin–orbit coupling", "program": "dft", "known_error": "In our tests on 44 magnetic insulators of 3d metals, HSE06 missed the measured gap, mostly an edge of absorption, by 0.7 eV on average, and was usually too wide."}, "notes": ["The least direct gap is taken within one spin.", "HSE06's band edges were sought on its k-mesh, at points where the ground state's bands lie at or near their edges, and where its own levels pointed to a narrower gap. So a place that symmetry doesn't fix is usually taken from those bands, and is only rough.", "Excitations within a partly filled d shell can absorb light far below this gap.", "Coordinates of k are in the reciprocal axes of the conventional cell.", "The remaining notes are on the crystal's structure and ground state.", "r²SCAN can choose the wrong magnetic order, or give one to a crystal that really has none."], "caution": "The crystal's structure or ground state is in some doubt; see the notes after the results.", "values": {"band_gap_eV": 4.64, "gap_type": "indirect, but nearly direct", "valence_top_at": "zone-boundary point k = (1, 0, 0)", "conduction_bottom_at": "near k = (0, 0.52, 0)", "least_direct_gap_eV": 4.67, "least_direct_gap_at": "zone-boundary point k = (1, 0, 0)", "sizes_of_the_largest_moments_within_atomic_spheres_μB": {"Cu": 0.82}}, "structure": {"cell": {"a": 12.695, "b": 5.835, "c": 5.835}, "sites": [["K", "8d", 0.3584, 0, 0], ["Cu", "4a", 0, 0, 0], ["F", "8d", 0.1531, 0, 0], ["F", "8f", 0, 0.2304, 0.2304]], "relaxed_in": "r²SCAN", "starting_structure": "a measured one from the Crystallography Open Database"}, "ground_state": {"method": "r²SCAN", "program": "dft", "energy_above_hull_meV_per_atom": 0, "band_gap_eV": 1.41, "magnetic_order": "ferromagnetic", "kind_of_order_is_decided_in_this_method": false}, "notes_on_the_results": {"notes": ["Both edges belong to the minority spin.", "The remaining notes are on the crystal's structure and ground state.", "The magnetic order is undecided, since the lowest states are too close to rank with confidence."]}, "run_times": {"this_property": ["HSE06 single point with band energies (14 atoms, 36 k-points, bands at 7 k-points, spin-polarised): 43 s on 16 vCPUs (AMD EPYC)."]}}